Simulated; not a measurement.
{"formula": "Y6CoS5", "space_group": "C2/m", "property": "magnetic ground state among collinear orders", "method": {"name": "r²SCAN", "program": "dft", "known_error": "On metals of V to Ni other than oxides and halides in our tests, it told rightly whether a magnet has a net moment or is an antiferromagnet in 82 of 96, made strong magnets' net moments 14% too large on average, and gave moments to 13 of 22 that have no magnetic order. Its competing phases and elements may have used any of our builds. Put on one zero, their energies agreed within 0.13 meV per atom in nine of ten, but about one magnetic run in fifty ended in another state."}, "notes": ["The moments are spins alone, and a site's is that within a sphere whose radius is about 0.4 of its atom's shortest bond.", "A label such as Y1 counts that element's sites, in the structure's order.", "r²SCAN can give a metal moments that are too large, or that the real one lacks, and can choose the wrong order."], "caution": "Some of these results are doubtful; see the notes after them.", "values": {"magnetic_order": "ferrimagnetic", "kind_of_order_is_decided_in_this_method": true, "net_moment_μB_per_formula_unit": 1.0, "magnetisation_T": 0.045, "site_moments_μB": {"Y1": 0.1, "Y2": 0.09, "Co": -0.88}, "spin_polarisation_at_fermi_level_percent": -100, "whole_band_gap_of_the_insulating_spin_eV": 0.36, "list_of_orders": [{"order": "parallel spins on Co", "energy_meV_per_magnetic_atom": 0}, {"order": "spins opposed in half of the Co–Co pairs at 6.82 Å and none at 6.84 Å", "energy_meV_per_magnetic_atom": 35}, {"order": "spins opposed in all of the Co–Co pairs at 6.82 Å and none at 6.84 Å (0.7 μB on Co)", "energy_meV_per_magnetic_atom": 58}, {"order": "spins opposed in none of the Co–Co pairs at 6.82 Å and 2/3 at 6.84 Å (0.6 μB on Co)", "energy_meV_per_magnetic_atom": 67}]}, "structure": {"cell": {"a": 6.845, "b": 11.832, "c": 6.819, "beta": 109.34}, "sites": [["Y", "4i", 0.2357, 0, 0.7613], ["Y", "8j", 0.2371, 0.1578, 0.2378], ["Co", "2a", 0, 0, 0], ["S", "2d", 0, 0.5, 0.5], ["S", "4g", 0, 0.3341, 0], ["S", "4h", 0, 0.1738, 0.5]], "relaxed_in": "r²SCAN", "starting_structure": "a calculated one from the Alexandria database"}, "ground_state": {"method": "r²SCAN", "program": "dft", "energy_above_hull_meV_per_atom": 0}, "notes_on_the_results": {"notes": ["By their coarse meshes of k-points, the list's energies can be several meV off.", "The polarisation is averaged over about 0.1 eV, and is negative since it favours the minority spin.", "The largest moments, on Co, are outweighed by an opposed spin that is spread over the other atoms and between them.", "This is the lowest state found from 12 collinear starts. The list's distances and energies, per Co, are from rougher runs with fewer k-points, on the structure relaxed from parallel spins. With the two compared states relaxed and with the full k-points, the best other state of short period whose large spins aren't parallel (spins opposed in all of the pairs at 6.82 Å and none at 6.84 Å) lies 52 meV per Co higher. An order that turns over less often, as with two layers up and two down, or unevenly, as with one spin in four, lies closer to parallel spins, at +32 meV per Co with the full k-points, but isn't counted as the best other state. The list leaves out further states, from +71 up.", "It is a half-metal, with its gap in the majority spin."]}}